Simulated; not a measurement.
{"formula": "HfOs2", "space_group": "P6_3/mmc", "property": "relaxed structure and formation energy", "method": {"name": "r²SCAN", "program": "our DFT code", "known_error": "On alloys and other crystals with few anions or none in our tests, it missed measured formation enthalpies by 0.05 eV per atom and volumes by 1.5% on average. Its competing phases and elements may have used any of our builds. Put on one zero, their energies agreed within 0.13 meV per atom in nine of ten, but about one magnetic run in fifty ended in another state."}, "notes": ["A learned potential took the relaxation's first steps, and DFT finished it. No distortion of lower symmetry was looked for, except any that an order of spins or orbitals brings, so the crystal may be unstable against one.", "The values with spin–orbit coupling rest on a further run, with no atom moved. All the others leave it out. In our tests on six compounds, our DFT code and VASP differed by 0.01 eV per atom on average in the coupling's effect on the formation energy.", "The hull is built from a list of measured and predicted phases of these elements, in the same method. Most of those were relaxed by a learned potential and then loosely by DFT, which in a few left the potential's cell as it was.", "In our tests the cohesive energies of 22 transition metals missed by 0.4 eV per atom on average, and a compound carries its elements' errors in proportion.", "The states at the Fermi level are averaged over about 0.1 eV.", "A label such as Os1 counts that element's sites, in the structure's order.", "The formation energy is relative to hcp Hf and hcp Os.", "The relaxed crystal is itself among the listed phases, one from the Materials Project."], "caution": "Some of these results are doubtful; see the notes after them.", "structure": {"cell": {"a": 5.175, "c": 8.542}, "sites": [["Hf", "4f", "1/3", "2/3", 0.0673], ["Os", "2a", 0, 0, 0], ["Os", "6h", 0.8273, 0.6546, 0.25]], "relaxed_in": "r²SCAN", "before_relaxation": {"source": "a calculated one from the Materials Project", "space_group": "P6_3/mmc", "cell": {"a": 5.182, "c": 8.542}, "sites": [["Hf", "4f", "1/3", "2/3", 0.0671], ["Os", "2a", 0, 0, 0], ["Os", "6h", 0.8272, 0.6544, 0.25]]}}, "values": {"formation_energy_eV_per_atom": -0.429, "energy_above_hull_meV_per_atom": 87, "cohesive_energy_eV_per_atom": 7.96, "band_gap_eV": 0.0, "states_at_fermi_level_per_eV_per_atom": 0.85, "unenhanced_sommerfeld_coefficient_mJ_per_K2_per_mol_of_atoms": 1.99, "density_g_per_cm3": 18.74, "volume_Å3_per_atom": 16.51, "magnetic_order": "none", "formation_energy_with_spin_orbit_eV_per_atom": -0.465, "band_gap_with_spin_orbit_eV": 0.0, "states_at_fermi_level_with_spin_orbit_per_eV_per_atom": 0.77, "dimensions_of_bonding": 3, "is_polar": false, "nearest_neighbours_Å": {"Os–Os": 2.49, "Hf–Os": 3.02}, "neighbours": {"Hf": "12 Os (6 at 3.02, 3 at 3.04 and 3 at 3.07 Å) and 4 Hf (1 at 3.12 and 3 at 3.20 Å)", "Os1": "6 Os at 2.64 Å and 6 Hf at 3.04 Å [icosahedron]", "Os2": "6 Os (2 at 2.49, 2 at 2.64 and 2 at 2.68 Å) and 6 Hf (4 at 3.02 and 2 at 3.07 Å) [icosahedron]"}, "lowest_mixture_of_other_formulas": [{"formula": "HfOs", "space_group": "Pm-3m", "share_of_atoms": 0.667, "formation_energy_eV_per_atom": -0.773, "structure_is_from": "the Materials Project"}, {"formula": "Os", "share_of_atoms": 0.333}], "energy_above_that_mixture_meV_per_atom": 87}, "measured": ["The measured Debye temperature is 318 K, from the heat capacity's T³ term, on a polycrystal (Meena et al., arXiv:2401.07610, 2024).", "The measured electron–phonon coupling is 0.53, by McMillan's formula from the critical temperature, on a polycrystal (Meena et al., arXiv:2401.07610, 2024).", "The measured superconducting critical temperature is 2.69 K, by magnetisation, on a polycrystal (Meena et al., arXiv:2401.07610, 2024).", "The measured Sommerfeld coefficient is 9.82 mJ/K² per mole of formula units, from the heat capacity, on a polycrystal (Meena et al., arXiv:2401.07610, 2024).", "Measured: Sommerfeld coefficient 3.27 mJ/(K² mol of atoms) (from the heat capacity, on a polycrystal).", "Measured: band gap 0 eV (C14, a metal, no gap)."], "notes_on_the_results": {"notes": ["Learned potentials relaxed some other structures of this formula and put them higher, and DFT didn't calculate them, so one may still be lower. Of those with another symmetry than this one, the nearest is in space group Fd-3m, and is estimated to lie about 80 meV per atom higher.", "No lower state came from starting with parallel or opposed spins."]}, "run_times": {"relaxation_and_ground_state": ["Our DFT code, r²SCAN single point, 14 runs (12 atoms): from 10 s (196 k-points, light settings) to 35 s (196 k-points, spin-polarised, light settings) on 4 vCPUs (AMD EPYC), summing to 5.0 min.", "Our DFT code, r²SCAN single point, 4 runs (spin-polarised, light settings): from 19 s (12 atoms, 196 k-points) to 34 s (24 atoms, 96 k-points) on 16 vCPUs (AMD EPYC), summing to 1.7 min.", "Our DFT code, r²SCAN relaxation (12 atoms, 245 k-points, 5 steps): 11 s on 16 vCPUs (AMD EPYC).", "Our DFT code, r²SCAN single point with band energies (12 atoms, 320 k-points, bands at 125 k-points): 19 s on 16 vCPUs (Intel Xeon).", "Our DFT code, r²SCAN single point with density of states (12 atoms, 144 k-points, 1,152-point k-mesh for the density of states): 29 s on 4 vCPUs (AMD EPYC).", "Our DFT code, r²SCAN+SOC single point with density of states (12 atoms, 144 k-points, 1,152-point k-mesh for the density of states): 35 s on 16 vCPUs (AMD EPYC).", "Together these used 66 vCPU-minutes."]}}